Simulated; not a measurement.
{"formula": "Cs3Cu2I5", "space_group": "Pnma", "property": "the band gap in LAK, TASK, mTASK or HLE17, semilocal stand-ins for a hybrid", "method": {"name": "a meta-GGA made for gaps, starting from the crystal as relaxed in r²SCAN+rVV10", "program": "VASP 6.6.1", "settings": {"functional": "mTASK"}, "run_in": "mTASK", "in_general": "Each meta-GGA is self-consistent on the ground state's structure and magnetic order, without spin–orbit coupling. Against measured gaps, our mean signed errors for s–p semiconductors and for insulators over 4.5 eV were: TASK +0.1 and −0.5 eV, mTASK +0.4 and +0.5, LAK −0.2 and −2.4, HLE17 −0.3 and −1.7, and r²SCAN −0.6 and −2.5. All were low for oxides with empty d shells, and TASK averaged −0.7 in oxides and fluorides. VASP gives the levels, and our own scripts find the band edges. Any check in GPAW calls Libxc through a wrapper of our own for LAK and HLE17, and makes some of its PAW files afresh."}, "values": {"band_gap_in_mTASK_in_eV": 4.23, "excess_of_the_least_direct_gap_over_the_band_gap_in_mTASK_in_eV": 0}, "structure": {"cell": {"a": 10.089, "b": 11.576, "c": 14.145}, "sites": [["Cs", "4c", 0.0887, 0.25, 0.0505], ["Cs", "8d", 0.0521, 0.5107, 0.3224], ["Cu", "4c", 0.2118, 0.25, 0.4548], ["Cu", "4c", 0.2409, 0.25, 0.6268], ["I", "4c", 0.1593, 0.25, 0.7938], ["I", "4c", 0.2957, 0.25, 0.2841], ["I", "4c", 0.4615, 0.25, 0.0116], ["I", "8d", 0.1938, 0.5589, 0.0497]], "relaxed_in": "r²SCAN+rVV10", "starting_structure": "a measured one from the Crystallography Open Database"}, "notes_on_the_results": {"notes": ["Band gap in mTASK, by VASP, on the structure that r²SCAN+rVV10 gave: 4.23 eV, direct, at Γ.", "Band gap in r²SCAN+rVV10 itself, by our DFT code in the ground state: 2.95 eV, direct, at Γ."]}, "run_times": {"this_calculation": ["VASP, mTASK ground state and band-edge search (40 atoms, 8 k-points): 3.8 h on 16 vCPUs (Intel Xeon)."]}}